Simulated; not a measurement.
{"formula": "Tl2BaMo2O8", "space_group": "R-3m", "property": "effective masses", "method": {"name": "r²SCAN without spin–orbit coupling or phonons, as the bare bands' conductivity masses, averaged over each edge's carriers at 300 K", "program": "The DFT code and BoltzTraP2 26.3.1", "known_error": "In our tests against HSE06 with spin–orbit coupling, r²SCAN's mean masses were 8% off for the electrons of 12 semiconductors and 13% off for the holes of nine, which were mostly too light."}, "notes": ["A carrier's mass is the harmonic mean over directions.", "The distance to the next band is the least at one k-point, among the states within 0.1 eV of the edge.", "Spin–orbit coupling on its heavy atoms can change the masses markedly.", "Coordinates of k are in the reciprocal axes of the conventional cell.", "The remaining notes are on the crystal's structure and ground state.", "In a wide-gap oxide of Ti, V, Nb, Ta, Mo or W, the gap in r²SCAN is typically 0 to 15% below the measured edge of absorption, by our tests."], "structure": {"cell": {"a": 6.061, "c": 22.039}, "sites": [["Tl", "6c", 0, 0, 0.1944], ["Ba", "3a", 0, 0, 0], ["Mo", "6c", 0, 0, 0.4018], ["O", "6c", 0, 0, 0.322], ["O", "18h", 0.1602, 0.8398, 0.5727]], "relaxed_in": "r²SCAN", "starting_structure": "a calculated one from the Materials Cloud three-dimensional crystals database, as copied in the data set Massive Atomic Diversity"}, "values": {"electron_mass_mₑ": 2.5, "electron_masses_by_direction_mₑ": {"in the ab plane": 2.6, "along c": 2.5}, "electron_density_of_states_mass_mₑ": 7.6, "effective_density_of_conduction_states_at_300_K_per_cm3": 5.3e+20, "conduction_bottom_at": "near k = (0, 0.29, 0.6)", "distance_to_the_next_conduction_band_eV": 0.0, "hole_mass_mₑ": 1.3, "hole_masses_by_direction_mₑ": {"in the ab plane": 1.1, "along c": 1.9}, "hole_density_of_states_mass_mₑ": 2.6, "effective_density_of_valence_states_at_300_K_per_cm3": 1e+20, "valence_top_at": "zone-boundary point k = (0.5, 0, 0.5)", "distance_to_the_next_valence_band_eV": 0.6}, "ground_state": {"method": "r²SCAN", "program": "dft", "energy_above_hull_meV_per_atom": 12, "magnetic_order": "none"}, "run_times": {"this_property": ["r²SCAN single point with band energies, 2 runs (13 atoms, 49 k-points): 5 s (bands at 1 k-point) and 9 s (bands at 32 k-points) on 4 vCPUs (AMD EPYC).", "r²SCAN single point with band energies, 4 runs (13 atoms, 49 k-points): from 12 s (bands at 212 k-points) to 20 s (bands at 320 k-points) on 16 vCPUs (AMD EPYC), summing to 61 s.", "BoltzTraP2, band interpolation and Boltzmann transport (13 atoms, 6 bands, 474 irreducible k-points): 7 s on 4 vCPUs (AMD EPYC).", "Together these used 18 vCPU-minutes."]}}